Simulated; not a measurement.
{"formula": "C22H24O2", "space_group": "P-1", "property": "refractive index and optical absorption", "method": {"name": "r²SCAN+rVV10 by independent particles, moved to HSE06's gap, without excitons, local fields, phonons or spin–orbit coupling", "program": "dft", "known_error": "In our tests on three crystals of molecules or rare-gas atoms the refractive index was 6 to 9% too high, partly because their relaxed cells are denser than the measured ones."}, "notes": ["Local fields, which are strong in a molecule or a molecular ion, would lower the index most along its bonds, and can halve the birefringence, though they hardly changed a carbonate's.", "The onsets rest on HSE06's gap, which is too narrow in such crystals, and leave out excitons, which lower a real edge and so take back much of that error, or reverse it. In our two tests, that gap lay 0.3 and 0.4 eV above the measured edge of absorption.", "Coordinates of k are in the reciprocal axes of the conventional cell.", "The remaining notes are on the crystal's structure and ground state.", "In a crystal of molecules, the gap in r²SCAN+rVV10 was typically 35 to 45% narrower than by G₀W₀ in our tests."], "structure": {"cell": {"a": 5.897, "b": 7.956, "c": 9.963, "alpha": 107.98, "beta": 104.49, "gamma": 102.08}, "sites": [["C", "2i", 0.0456, 0.49, 0.293], ["C", "2i", 0.0758, 0.7708, 0.9554], ["C", "2i", 0.162, 0.9682, 0.7663], ["C", "2i", 0.165, 0.6798, 0.8279], ["C", "2i", 0.22, 0.0819, 0.6909], ["C", "2i", 0.2419, 0.8118, 0.753], ["C", "2i", 0.3606, 0.043, 0.5988], ["C", "2i", 0.3788, 0.6148, 0.8926], ["C", "2i", 0.3826, 0.7735, 0.6604], ["C", "2i", 0.4142, 0.1638, 0.5165], ["C", "2i", 0.4424, 0.8867, 0.584], ["H", "2i", 0.0192, 0.4356, 0.6199], ["H", "2i", 0.0319, 0.674, 0.0096], ["H", "2i", 0.0914, 0.1948, 0.0852], ["H", "2i", 0.0498, 1.0013, 0.8354], ["H", "2i", 0.1139, 0.5853, 0.2423], ["H", "2i", 0.199, 0.4492, 0.3459], ["H", "2i", 0.1553, 0.2015, 0.7009], ["H", "2i", 0.2183, 0.8971, 0.0405], ["H", "2i", 0.3165, 0.5221, 0.9463], ["H", "2i", 0.4429, 0.5378, 0.8064], ["H", "2i", 0.4423, 0.6508, 0.6414], ["H", "2i", 0.4664, 0.2679, 0.022], ["O", "2i", 0.3429, 0.3003, 0.531]], "relaxed_in": "r²SCAN+rVV10", "starting_structure": "a measured one from the Crystallography Open Database"}, "values": {"refractive_index_at_long_wavelengths": 1.79, "electronic_permittivity": 3.2, "refractive_index_at_589_nm": 1.86, "refractive_index_at_589_nm_by_polarisation": {"at 55° from a": 1.54, "at 39° from a": 1.95, "at 36° from c": 2.03}, "birefringence_at_long_wavelengths": 0.403, "birefringence_at_589_nm": 0.489, "abbe_number": 15, "onset_of_direct_absorption_at_1_per_μm_eV": 3.59, "onset_above_band_gap_eV": 0.29, "onset_of_direct_absorption_at_10_per_μm_eV": 3.9, "direct_absorption_at_589_nm_per_μm": 0, "efficiency_of_an_ideal_solar_cell_0.5_μm_thick_by_direct_absorption_percent": 1.0}, "ground_state": {"method": "r²SCAN+rVV10", "program": "dft", "energy_above_hull_meV_per_atom": 121, "magnetic_order": "none"}, "notes_on_the_results": {"notes": ["Every transition is moved up by 0.89 eV, which makes the least direct gap 3.31 eV, as in HSE06. That is also its band gap, to within 0.02 eV.", "The transition across r²SCAN+rVV10's least direct gap, at the zone-boundary point k = (−0.5, 0.5, 0.5), is forbidden or nearly so: its Kane energy 2|p|²/m is under 0.01 eV. The first transition at that point whose mean Kane energy is 1 eV or more lies 1.00 eV higher.", "Some polarisation reaches 1 per μm at 3.54 eV, and at 3.98 eV all of them do, a spread of 0.43 eV. The first polarisation lies at 23° from b and the last at 60° from c, 86° apart.", "Up to 10 eV, the mean ε₂, smoothed by 0.1 eV, has 5 peaks, of which the lowest in energy and the most prominent are 4.1 at 4.0 eV, 3.4 at 4.9 eV, 2.7 at 6.2 eV and 1.6 at 8.2 eV.", "The remaining notes are on the crystal's structure and ground state.", "Its volume ends 6% smaller than in the measured structure from which it began. The calculation leaves out thermal and zero-point expansion."]}, "run_times": {"this_property": ["HSE06 single point with band energies (48 atoms, 36 k-points, bands at 7 k-points): 55 s on 32 vCPUs (Intel Xeon).", "r²SCAN+rVV10 single point with independent-particle optics (48 atoms, 60 k-points, 169 bands, k·p interpolation between the k-points): 39 s on 16 vCPUs (AMD EPYC).", "r²SCAN+rVV10 single point with independent-particle optics (48 atoms, 60 k-points, 1 k-point for the optics, 61 empty bands): 32 s on 16 vCPUs (Intel Xeon).", "Together these used 48 vCPU-minutes."]}}